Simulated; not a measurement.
{"formula": "Sc4Ni3Au", "space_group": "R-3m", "property": "plasma frequency and Fermi velocity", "method": {"name": "r²SCAN", "program": "The DFT code and BoltzTraP2 26.3.1", "known_error": "In our tests on 28 metals, its plasma frequencies missed the measured ones by 13% in the median and were mostly too high, most of all in the magnets Fe and FeSn, at 1.7 and 2.6 times the measured."}, "notes": ["BoltzTraP2 interpolated the bands from 2891 irreducible k-points. The sums over the Fermi surface are at 300 K, without spin–orbit coupling. The plasma frequency is Drude's, unscreened. All electrons are taken to have one mean free path λ, which isn't calculated. Correlations that make electrons heavier are left out."], "structure": {"cell": {"a": 4.543, "c": 22.312}, "sites": [["Sc", "6c", 0, 0, 0.1198], ["Sc", "6c", 0, 0, 0.371], ["Ni", "3a", 0, 0, 0], ["Ni", "6c", 0, 0, 0.252], ["Au", "3b", 0, 0, 0.5]], "relaxed_in": "r²SCAN", "starting_structure": "a calculated one from the Alexandria database"}, "values": {"plasma_frequency_eV": 5.53, "rms_fermi_velocity_1e5_m_per_s": 5.45, "resistivity_times_mean_free_path_1e-16_ohm_m2": 9.17, "lowest_plasma_frequency_eV": 5.48, "highest_plasma_frequency_eV": 5.56, "resistivity_times_mean_free_path_along_best_axis_1e-16_ohm_m2": 9.06, "resistivity_times_mean_free_path_along_worst_axis_1e-16_ohm_m2": 9.41}, "ground_state": {"method": "r²SCAN", "program": "dft", "energy_above_hull_meV_per_atom": 25, "magnetic_order": "none"}, "notes_on_the_results": {"notes": ["The plasma frequency is 5.56 eV in the ab plane and 5.48 along c, with a root mean square of 5.53. On their own k-mesh, these sums have 0.66 states per eV and atom at the Fermi level.", "The resistivity times λ is 9.06 × 10⁻¹⁶ Ω m² in the ab plane and 9.41 along c, with a harmonic mean of 9.17."]}, "run_times": {"this_property": ["r²SCAN single point with band energies (8 atoms, 392 k-points, bands at 58 k-points): 15 s on 4 vCPUs (AMD EPYC).", "r²SCAN single point with band energies, 9 runs (8 atoms, 392 k-points): from 9 s (bands at 169 k-points) to 28 s (bands at 1,446 k-points) on 16 vCPUs (AMD EPYC), summing to 2.6 min.", "BoltzTraP2, band interpolation and Boltzmann transport, 5 runs (8 atoms): from 4 s (5 bands, 58 irreducible k-points) to 46 s (6 bands, 2,891 irreducible k-points) on 4 vCPUs (AMD EPYC), summing to 73 s.", "Together these used 47 vCPU-minutes."]}}